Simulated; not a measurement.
{"formula": "NaCdPS4", "space_group": "I-4", "property": "effective masses", "method": {"name": "r²SCAN+rVV10 without spin–orbit coupling or phonons, as the bare bands' conductivity masses, averaged over each edge's carriers at 300 K", "program": "The DFT code and BoltzTraP2 26.3.1", "known_error": "In our tests against HSE06 with spin–orbit coupling, r²SCAN's mean masses were 8% off for the electrons of 12 semiconductors and 13% off for the holes of nine, which were mostly too light."}, "notes": ["A carrier's mass is the harmonic mean over directions.", "The distance to the next band is the least at one k-point, among the states within 0.1 eV of the edge.", "Coordinates of k are in the reciprocal axes of the conventional cell.", "The remaining notes are on the crystal's structure and ground state.", "The gap in r²SCAN+rVV10 is typically 20 to 30% too narrow, by our tests."], "values": {"electron_mass_mₑ": 0.93, "electron_masses_by_direction_mₑ": {"in the ab plane": 0.98, "along c": 0.83}, "electron_density_of_states_mass_mₑ": 0.94, "effective_density_of_conduction_states_at_300_K_per_cm3": 2.3e+19, "conduction_bottom_at": "Γ", "distance_to_the_next_conduction_band_eV": 0.79, "hole_mass_mₑ": 2.5, "hole_masses_by_direction_mₑ": {"in the ab plane": 2.0, "along c": 4.8}, "hole_density_of_states_mass_mₑ": 4.7, "effective_density_of_valence_states_at_300_K_per_cm3": 2.6e+20, "valence_top_at": "zone-boundary point k = (0.5, 0.5, 0)", "distance_to_the_next_valence_band_eV": 0.18}, "structure": {"cell": {"a": 6.395, "c": 8.912}, "sites": [["Na", "2a", 0, 0, 0], ["Cd", "2b", 0, 0, 0.5], ["P", "2c", 0, 0.5, 0.25], ["S", "8g", 0.1873, 0.2916, 0.3618]], "relaxed_in": "r²SCAN+rVV10", "starting_structure": "a calculated one from the Alexandria database"}, "ground_state": {"method": "r²SCAN+rVV10", "program": "dft", "energy_above_hull_meV_per_atom": 44, "magnetic_order": "none"}, "run_times": {"this_property": ["r²SCAN+rVV10 single point with band energies, 2 runs (7 atoms, 4×4×4 k-mesh): 11 s (bands at 3 k-points) and 22 s (bands at 52 k-points) on 4 vCPUs (Intel Xeon).", "r²SCAN+rVV10 single point with band energies, 4 runs (7 atoms, 4×4×4 k-mesh): from 8 s (bands at 294 k-points) to 18 s (bands at 320 k-points) on 16 vCPUs (Intel Xeon), summing to 50 s.", "BoltzTraP2, band interpolation and Boltzmann transport (7 atoms, 4 bands, 571 irreducible k-points): 22 s on 4 vCPUs (AMD EPYC).", "Together these used 17 vCPU-minutes."]}}